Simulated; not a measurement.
{"formula": "BiCu3S3", "space_group": "P2_12_12_1", "property": "a first look at the phonon spectrum and its stability", "method": {"name": "harmonic phonons in a learned potential, starting from the crystal as relaxed in r²SCAN", "program": "the learned potential PET-OMAD", "settings": {"potential": "PET-OMAD"}, "run_in": "PET-OMAD", "by_quantity": ["standard entropy: PET-OMAD, harmonic, on a structure that the potential relaxed and DFT didn't, at 298 K", "heat capacity: PET-OMAD, harmonic, at constant volume, on a structure that the potential relaxed and DFT didn't, at 298 K", "highest phonon at Γ without LO–TO splitting: PET-OMAD, harmonic, on a structure that the potential relaxed and DFT didn't"], "in_general": "The potential, and not DFT, relaxes the crystal. Force constants come from moving each atom in a supercell. A potential has no electric fields or spins, so the LO–TO splitting is missing. In PET-MAD, 14 of 217 non-magnetic crystals known at room temperature have imaginary modes, and nine in ten of the stable ones' entropies lie within 8% of measured ones (CRC Handbook; Robie and Hemingway, 1995). The potential gives the forces, and no DFT is run. Our own scripts relax the crystal, and find the force constants and frequencies at the calculated wavevectors. phonopy interpolates, and the scripts sum over its modes."}, "notes": ["Dispersion: every mode's frequency in cm⁻¹ along three lines from Γ, in the reciprocal axes of the conventional cell, up to the wave that doubles the primitive cell. A point with * is interpolated."], "structure": {"cell": {"a": 6.659, "b": 7.73, "c": 10.46}, "sites": [["Bi", "4a", 0.1232, 0.1961, 0.263], ["Cu", "4a", 0.0256, 0.5599, 0.5417], ["Cu", "4a", 0.0645, 0.1734, 0.5962], ["Cu", "4a", 0.1282, 0.3637, 0.9145], ["S", "4a", 0.0932, 0.8088, 0.4271], ["S", "4a", 0.1019, 0.8271, 0.0585], ["S", "4a", 0.118, 0.5514, 0.7491]], "relaxed_in": "r²SCAN", "starting_structure": "a measured one from the Crystallography Open Database"}, "values": {"has_no_imaginary_phonon_by_a_learned_potential": true, "lowest_optical_phonon_at_Γ_(negative_if_imaginary)_by_a_learned_potential_in_cm⁻¹": 30, "highest_phonon_at_Γ_without_the_LO_shift_by_a_learned_potential_in_cm⁻¹": 361, "lowest_phonon_among_the_waves_that_double_the_cell_(negative_if_imaginary)_by_a_learned_potential_in_cm⁻¹": 28, "most_imaginary_phonon_(negative_or_0_if_there_is_none)_by_a_learned_potential_in_cm⁻¹": 0, "top_of_the_phonon_spectrum_by_a_learned_potential_in_cm⁻¹": 363, "mean_phonon_frequency_by_a_learned_potential_in_cm⁻¹": 168, "ratio_of_the_lowest_phonon_gap's_upper_edge_to_its_lower_(1_if_there_is_no_gap)_by_a_learned_potential": 1.11, "zero-point_energy_by_a_learned_potential_in_meV_per_atom": 31.2, "vibrational_entropy_at_298_K_by_a_learned_potential_in_J/(K·mol_of_atoms)": 36.9, "harmonic_heat_capacity_at_298_K_by_a_learned_potential_in_J/(K·mol_of_atoms)": 23.2}, "notes_on_the_results": {"notes": ["Harmonic phonons in the learned potential PET-OMAD, which learned PBEsol, from moving each atom in a supercell at least 12 Å across. The potential itself relaxed the crystal, to 17.58 Å³ per atom (9% less than in r²SCAN, with a 6% shorter), and every value here is for that structure, which DFT didn't relax. The potential has no electric fields, so a polar insulator's LO–TO splitting is missing, and the top of its spectrum may be too low.", "Structure as PET-OMAD, and not DFT, relaxed it: {\"group\": \"P2_12_12_1\", \"cell\": {\"a\": 6.286, \"b\": 7.435, \"c\": 10.534}, \"sites\": [[\"Bi\", \"4a\", 0.1066, 0.1537, 0.2612], [\"Cu\", \"4a\", -0.0252, 0.5562, 0.5585], [\"Cu\", \"4a\", 0.0134, 0.2115, 0.6013], [\"Cu\", \"4a\", 0.113, 0.3882, 0.9215], [\"S\", \"4a\", 0.1145, 0.8112, 0.4285], [\"S\", \"4a\", 0.1308, 0.8328, 0.0732], [\"S\", \"4a\", 0.1455, 0.5492, 0.7444]]} Neighbours: Bi has 6 S (3 at 2.65 to 2.71 and 3 at 3.10 to 3.27 Å) and 1 Cu at 3.10 Å [2 more S at 3.68 to 3.71 Å]. Cu1 has 4 S at 2.23 to 2.50 Å and 2 Cu at 2.54 and 2.61 Å [CuS₄, with angles of 93, 109, 114 and 131°]. Cu2 has 4 S (3 at 2.24 to 2.28 and 1 at 3.04 Å), 2 Cu at 2.54 and 2.61 Å and 1 Bi at 3.10 Å [CuS₄, with angles of 85 to 129°; 1 more S at 3.55 Å]. Cu3 has 3 S (1 at 2.21, 1 at 2.23 and 1 at 2.27 Å) and 2 Cu at 2.54 Å [CuS₃, with angles of 107, 108 and 143°]. S1 has 4 Cu at 2.21 to 2.50 Å and 2 Bi at 2.70 and 3.10 Å. S2 has 3 Cu (1 at 2.24, 1 at 2.26 and 1 at 2.28 Å) and 2 Bi at 2.65 and 3.10 Å. S3 has 4 Cu (2 at 2.23, 1 at 2.26 and 1 at 3.04 Å) and 2 Bi at 2.71 and 3.27 Å. The shortest Bi–Bi distance is 3.96 Å.", "Stability: no mode is imaginary at the wavevectors that were calculated, and the interpolation finds none between them, though it can miss a weak instability to a uniform strain.", "At Γ the optical modes are at 30, 39, 41, 43, 47, 47, 49, 49, 51, 54, 54, 57, 58, 61, 63, 68, 69, 72, 73, 75, 77, 78, 79, 86, 88, 94, 96, 98, 102, 104, 105, 118, 119, 121, 124, 129, 138, 139, 141, 142, 143, 152, 154, 156, 162, 184, 184, 206, 212, 213, 217, 219, 228, 236, 239, 243, 244, 244, 247, 251, 252, 254, 258, 259, 272, 280, 284, 298, 305, 319, 322, 326, 327, 329, 331, 345, 346, 357, 357, 359 and 361 cm⁻¹. The whole spectrum's top is 363 cm⁻¹.", "On the zone's boundary, where a wave doubles the cell, the lowest mode at each point is 28 cm⁻¹ at q = (0, 0, 1/2), 30 cm⁻¹ at q = (0, 1/2, 0), 31 cm⁻¹ at q = (1/2, 0, 0), 32 cm⁻¹ at q = (0, 1/2, 1/2), 33 cm⁻¹ at q = (1/2, 0, 1/2), 37 cm⁻¹ at q = (1/2, 1/2, 0) and 39 cm⁻¹ at q = (1/2, 1/2, 1/2). The softest has 49% of its kinetic energy on Bi, 36% on Cu and 15% on S, and moves the atoms mostly along a. Here q is in the reciprocal axes of the conventional cell.", "Branches, with each element's share of their kinetic energy: 48 from 0 to 165 cm⁻¹ (61% Cu, 24% Bi, 15% S); 20 from 184 to 272 cm⁻¹ (76% S, 23% Cu); 4 from 279 to 306 cm⁻¹ (90% S); 8 from 319 to 346 cm⁻¹ (85% S, 15% Cu); 4 from 355 to 363 cm⁻¹ (80% S, 20% Cu). The widest gap between them spans 19 cm⁻¹. The lowest gap runs from 165 to 184 cm⁻¹, and the frequency of its upper edge is 1.11 times that of its lower edge.", "The mean frequency is 168 cm⁻¹. By element it is 71 for Bi, 125 for Cu and 243 for S. At 298 K the root-mean-square displacement along one axis, averaged over all directions, is 0.122 Å for Bi, 0.144 Å for Cu and 0.114 Å for S.", "The zero-point energy is 31.2 meV per atom, and the vibrational free energy, with it, is −31 meV per atom at 298 K, −176 at 600 K and −427 at 1000 K. At 298 K the entropy is 36.9 and the heat capacity at constant volume 23.2 J/(K·mol of atoms), which is 93% of 3R. These leave out anharmonicity, thermal expansion and any part of the electrons or spins.", "Along (ζ, 0, 0), ζ = 0: 0 (×3), 30, 39, 41, 43, 47, 47, 49, 49, 51, 54, 54, 57, 58, 61, 63, 68, 69, 72, 73, 75, 77, 78, 79, 86, 88, 94, 96, 98, 102, 104, 105, 118, 119, 121, 124, 129, 138, 139, 141, 142, 143, 152, 154, 156, 162, 184, 184, 206, 212, 213, 217, 219, 228, 236, 239, 243, 244, 244, 247, 251, 252, 254, 258, 259, 272, 280, 284, 298, 305, 319, 322, 326, 327, 329, 331, 345, 346, 357, 357, 359, 361; ζ = 1/4*: 17, 22, 26, 34, 37, 41, 44, 47, 48, 49, 49, 51, 52, 57, 61, 61, 62, 62, 67, 70, 72, 74, 75, 78, 79, 80, 84, 89, 93, 95, 99, 101, 103, 109, 114, 121, 122, 124, 125, 132, 136, 138, 143, 149, 150, 157, 158, 160, 186, 186, 205, 208, 213, 216, 223, 227, 235, 236, 242, 247, 248, 251, 253, 254, 257, 259, 265, 270, 279, 286, 295, 303, 319, 322, 324, 327, 330, 330, 337, 344, 356 (×2), 362, 363; ζ = 1/2: 31 (×2), 33 (×2), 38 (×2), 45 (×2), 48 (×2), 52 (×2), 58 (×2), 61 (×2), 63 (×2), 68 (×2), 72 (×2), 77 (×2), 81 (×2), 84 (×2), 93 (×2), 100 (×2), 105 (×2), 116 (×2), 124 (×2), 126 (×2), 135 (×2), 147 (×2), 154 (×2), 160 (×2), 189 (×2), 203 (×2), 215 (×2), 226 (×2), 233 (×2), 247 (×2), 253 (×2), 254 (×2), 261 (×2), 268 (×2), 286 (×2), 294 (×2), 322 (×2), 324 (×2), 331 (×2), 336 (×2), 355 (×2), 363 (×2).", "Along (0, ζ, 0), ζ = 0: as above; ζ = 1/4*: 17, 25, 29, 37, 41, 45, 47, 47, 49, 50, 51, 52, 55, 58, 59, 61, 67, 67, 68, 70, 71, 75, 75, 78, 78, 79, 82, 88, 93, 95, 95, 102, 103, 108, 109, 113, 119, 120, 131, 134 (×2), 136, 146, 146, 157 (×2), 161, 163, 186, 194, 201, 211, 215, 218, 221, 227, 233, 239, 244, 245, 246, 247, 250, 251, 254, 259, 262, 268, 282, 283, 299, 306, 319, 321, 326, 328, 328, 331, 345, 346, 356, 357, 360, 362; ζ = 1/2: 30 (×2), 43 (×2), 44 (×2), 46 (×2), 50 (×2), 53 (×2), 60 (×2), 65 (×2), 68 (×2), 71 (×2), 75 (×2), 79 (×2), 81 (×2), 86 (×2), 89 (×2), 97 (×2), 103 (×2), 106 (×2), 114 (×2), 132 (×2), 133 (×2), 147 (×2), 160 (×2), 165 (×2), 192 (×2), 207 (×2), 219 (×2), 222 (×2), 239 (×2), 243 (×2), 248 (×2), 250 (×2), 256 (×2), 267 (×2), 283 (×2), 303 (×2), 320 (×2), 327 (×2), 330 (×2), 345 (×2), 356 (×2), 361 (×2).", "Along (0, 0, ζ), ζ = 0: as above; ζ = 1/4*: 15, 18, 25, 34, 38, 41, 43, 44, 49, 49, 51, 52, 54 (×2), 57, 58, 59, 65, 68, 68, 73, 74, 76, 77, 79, 80, 86, 88, 94, 94, 97, 99, 106, 107, 116, 117, 120, 123, 132, 138 (×2), 140, 144, 146, 151, 152, 157, 161, 186, 187, 206, 206, 209, 212, 224, 228, 238, 240, 244, 245, 246, 247, 252, 252, 255, 260, 260, 271, 281, 282, 300, 304, 320, 323, 325, 326, 329, 330, 345, 346, 357, 357, 360, 361; ζ = 1/2: 28 (×2), 29 (×2), 41 (×2), 46 (×2), 50 (×2), 52 (×2), 55 (×2), 58 (×2), 59 (×2), 67 (×2), 75 (×2), 78 (×2), 79 (×2), 87 (×2), 93 (×2), 96 (×2), 110 (×2), 112 (×2), 121 (×2), 137 (×2), 138 (×2), 148 (×2), 151 (×2), 159 (×2), 190 (×2), 202 (×2), 208 (×2), 227 (×2), 241 (×2), 245 (×2), 246 (×2), 252 (×2), 260 (×2), 265 (×2), 281 (×2), 302 (×2), 322 (×2), 325 (×2), 330 (×2), 346 (×2), 357 (×2), 361 (×2)."]}, "run_times": {"this_calculation": ["The learned potential PET-OMAD, relaxation, and finite-displacement phonons in a supercell (224 atoms, 168 displacements): 2.5 min on 4 vCPUs (AMD EPYC).", "phonopy, phonon spectrum and thermal properties from given force constants (28 atoms): 2 s on 4 vCPUs (AMD EPYC).", "phonopy, phonon dispersion from given force constants (28 atoms): 2 s on 4 vCPUs (AMD EPYC).", "Together these used 10 vCPU-minutes."]}}